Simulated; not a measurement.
{"defect": "a vacancy of Ga", "place": "5.9 Å into the GaN from interface 1, the Ga face, (0001), of GaN under SiO₂", "stack": "SiO₂ on the polar faces of GaN", "series": ["the Ga vacancy in a stack of SiO₂ on the polar faces of GaN, by its depth at interface 1, the Ga face, (0001), of GaN under SiO₂"], "model": "The clean cell has 266 atoms and is 11.5 × 11.5 Å in the plane. It repeats 12 Å of GaN and 13 Å of amorphous SiO₂, with no vacuum. In the plane the GaN has r²SCAN's lattice constant (a = 3.184 Å). The film is one small, fully bonded network of about 2.3 g/cm³, which stands in for the glass. Interface 1 has 12 Ga–O bonds to the film. Interface 2 has seven N–Si and four N–Ga bonds to the film, with four Ga atoms in the film beside it. Both faces' bonding was chosen by counting electrons, to fill every bond and to offset the crystal's polarisation. The cell has one threefold Ga atom and three threefold O atoms. The cell is one of 48 networks that were annealed by switching bonds under a model of springs, with six H atoms on chosen sorts of site. The learned potential PET-MAD relaxed the lowest, and r²SCAN chose among eight for a low energy, a clean gap, a small field in the channel and a usual density. The cell was aged until 47 anneals and pushes with PET-MAD proposed nothing that r²SCAN put 0.01 eV lower. r²SCAN then relaxed its atoms and its period. A real interface has many local structures, and this is only one.", "method": "Plane-wave PAW DFT in our DFT code, with waves that fade out about a cutoff of 510 eV and end at 561, the one k-point (¼, ¼, ¼) and 0.01 eV of Gaussian smearing. The meta-GGA r²SCAN and the screened hybrid HSE06 each relaxed all the atoms, at a fixed lattice. The learned potential PET-MAD, which knows no charge, relaxed 86 starts near this site and proposed 24 forms. Rough neutral single points, and then the relaxed states' orbitals, suggested which charges could be stable with the Fermi level between about -0.2 and 3.5 eV on HSE06's scale below. No charge past ±4 was tried, nor past ±2 in a cell that differs from the clean one only by an O atom or an added H. r²SCAN relaxed the likeliest forms, and some that were built by rule, with the charge +4, +3, +2, +1, 0, −1, −2 or −3. In each charge that it held, it also relaxed any new form among the lowest two that another learned potential found from those forms and 32 or more distortions. That search had two rounds, whose starts and forms are counted together, repeats included. The second had more and other distortions, and handed up to twice as many forms to r²SCAN. In the end, in the model of the images, one Gaussian and its dipole were replaced, unless that gave a lower energy, by three Gaussian charges of either sign, at the defect's centre and 4 Å above and below it, which add up to its own and are fitted to the far atoms' potential. The forms were then ranked again. HSE06 relaxed the lowest of them and further starts, with the charge +4, +3, +2, +1, 0, −1, −2 or −3. Each charge's lowest state was then solved again, in every functional, with a free spin and a search for lower electronic states. A charge counts only if it stays at the defect. Its periodic images are removed by this study's own solution of Komsa and Pasquarello's model, with a Gaussian charge and a fitted dipole between layers of calculated permittivity, lined up at the far atoms. As a check, HSE06 relaxed each state again in a cell of twice the area, without that search. A layer's band edges are calculated apart, in the same functional on a k-mesh, and lined up by the potential at its inner atoms. They are the bulk material's, and lack a thin layer's confinement, though a monolayer's are those of the lone sheet. A crystal's have r²SCAN's shift from spin–orbit coupling, which nothing else has, and a glass's lie in the tails of its bands. No energy has vibrations or temperature.", "known_errors": "Against 10 measured levels of dangling bonds at Si and SiC under SiO₂, HSE06 was 0.58 eV off on average (28% of the gap). That failed our check, as it did no better between like cases than predicting no change. On Si its +1/0 levels were on average 0.31 eV too low (28%), and its 0/−1 levels 0.13 eV too high (12%). On SiC those of a C adatom over a second-layer C, which may not be the measured centre, were 2.01 eV too high (62%). On the hollow site, which was tried afterwards, its +1/0 level was 0.43 eV too low (13%), and its 0/−1 level 0.92 eV too high (28%). Against 46 measured levels of main-group defects in bulk crystals, placed in the middle of such stacks' channels, HSE06 gave a value for 43, and was 0.13 eV off on average (7% of the gap). That missed our marks, but beat predicting no change between like cases. Against 24 measured levels of transition metals placed likewise, HSE06 was 0.18 eV off on average (13% of the gap). That passed our check. Against 9 measured levels in insulators, which are less surely assigned, HSE06 gave a value for 7, and was 0.54 eV off on average (8% of the insulator's calculated gap), mostly too low. That missed our marks, but beat predicting no change between like cases. Against 36 measured valence offsets at insulators, HSE06 was 0.73 eV off on average (36% of their size), mostly too low. That missed our marks, but beat predicting no change between like cases. HSE06's isotropic hyperfine couplings were a median of 22% from 9 measured ones. That missed our marks, but beat predicting no change between like cases. This stack's HSE06 barrier for holes from GaN into amorphous SiO₂, at its (0001) face, is 1.16 eV (53%) under the median of 4 laboratories' measurements, which span 1.4 eV. This stack's HSE06 barrier for holes from GaN into amorphous SiO₂, at its (000-1) face, is 1.60 eV (60%) under the median of 2 laboratories' measurements, which span 1.1 eV. This stack's HSE06 barrier for electrons from GaN into amorphous SiO₂, at its (0001) face, is 0.31 eV (11%) over one laboratory's measurement. This stack's HSE06 barrier for electrons from GaN into amorphous SiO₂, at its (000-1) face, is 1.10 eV (52%) over one laboratory's measurement. A 4×4 k-mesh moved r²SCAN's formation energies of seven defects by up to 0.03 eV (about 1%) in a stack on Si that is 12 Å wide, and a Si vacancy's by 0.18 eV (about 5%) in one of 11 Å. The search for forms had one round unless the method says two, and it can miss a lower one, above all in a glass. After one round, a harder search put some charge over 0.1 eV lower in r²SCAN in 18 of 70 random defects, by 0.55 eV on average (19% of those formation energies) and up to 1.3. After two, a third round did so in 8 of 50 others, by 0.47 eV on average (23% of those formation energies) and up to 1.0. A state with fewer than two unpaired electrons had our DFT code's light search for lower electronic states, and its standard one lowered none of 180 such states. In 139 defects, VASP's r²SCAN levels on the same structures differed by 0.02 eV on average (0.8% of the first layer's HSE06 gap).", "notes": ["In HSE06's charge +4, +3 and +2 a neighbouring N has moved into the vacant site and left its own, which makes another defect. So a level between such a charge and another joins two different defects.", "In charge +3 the atoms ended in different forms in HSE06 and r²SCAN, so part of their difference is one of structure.", "A cell of twice the area moves HSE06's energy of charge +4 by -0.17 eV, so the values aren't converged to better than that.", "HSE06's charge +1 has opposed spins, and is a broken-symmetry state.", "At a level outside the gap of GaN, one of the two charges would in time give its carrier to those bands. It stays at the defect here, since this thin cell's gap is wider or its own atoms hold it."], "conventions": "Edges, levels and orbitals count from each functional's own valence edge of GaN, where that layer comes nearest to the defect. A formation energy has the Fermi level there, and exchanges atoms with α-Ga. A solid element has its r²SCAN structure, a dense k-mesh, and no spin unless it's Cr, Mn, Fe, Co or Ni. A hybrid's energy for a metal is a doubtful zero, as the program often warned there of an unstable state, and its search lowered Co and Ni by 0.1 to 0.3 eV an atom. Atoms keep their numbers in the clean stack. The near atoms' places count from the defect's centre, with z across the layers. Each is at its periodic image nearest that, so a bond may cross the cell's edge. An IAO charge is an atom's charge in our DFT code's intrinsic atomic orbitals. A distortion includes any shift of whole layers against each other, which so small a cell can exaggerate.", "the_site_in_the_clean_stack_in_HSE06": {"atoms": [{"atom": "Ga87", "bonds_angstrom": ["N 1.941", "N 1.947", "N 1.950", "N 1.964"], "bond_angles_degrees": [109.0, 109.1, 109.1, 109.1, 109.9, 110.5], "iao_charge": 0.85}], "distances_between_its_neighbours_angstrom": [3.17, 3.17, 3.18, 3.18, 3.2, 3.22]}, "band_edges_eV": {"HSE06": {"GaN": {"valence": 0.0, "conduction": 3.21}, "amorphous SiO₂": {"valence": -1.02, "conduction": 6.46}}, "HISS": {"GaN": {"valence": 0.0, "conduction": 4.06}, "amorphous SiO₂": {"valence": -1.32, "conduction": 7.23}}, "TASK": {"GaN": {"valence": 0.0, "conduction": 3.11}, "amorphous SiO₂": {"valence": -0.89, "conduction": 7.61}}, "r²SCAN": {"GaN": {"valence": 0.0, "conduction": 2.36}, "amorphous SiO₂": {"valence": -0.75, "conduction": 5.61}}, "G₀W₀ from HSE06, in the bulk crystal, on HSE06's scale, with no like correction to the defect's levels": {"known_error": "G₀W₀'s edges aren't shown to be better than the hybrids'. It has no vertex terms or vibrations, its gap of Si is 1.41 eV, or 26% over the 1.12 measured at room temperature, and a start from r²SCAN made seven crystals' gaps 6 to 15% narrower.", "GaN": {"valence": -0.8, "conduction": 3.11}}}, "lowest held charges as the Fermi level rises through the gap of GaN": {"HSE06": ["+3", "+2", "0", "−1", "−2", "−3"], "HISS": ["+4", "+3", "+1", "0", "−1", "−2", "−3"], "TASK": ["+1", "0", "−1", "−2", "−3"], "r²SCAN": ["+1", "0", "−1", "−2", "−3"]}, "charge_transition_levels": [{"charges": "+4/+3", "eV": {"HSE06": -0.12, "HISS": 0.29, "TASK": -0.62, "r²SCAN": -0.7}, "against GaN": {"under the valence edge": ["HSE06", "TASK", "r²SCAN"], "in the gap": ["HISS"]}, "in_HSE06": {"both_charges_can_be_the_lowest": true, "mass_weighted_distortion_angstrom_root_u": 2.3, "from the edges of GaN, eV": {"over_valence": -0.12, "under_conduction": 3.33}, "from the edges of amorphous SiO₂, eV": {"over_valence": 0.9, "under_conduction": 6.58}, "at the fixed atoms of charge +4": {"vertical_level_eV": 0.64, "relaxation_energy_eV": 0.76}, "at the fixed atoms of charge +3": {"vertical_level_eV": -0.74, "relaxation_energy_eV": 0.62}, "eV in a cell of twice the area": 0.0}}, {"charges": "+3/+2", "eV": {"HSE06": 0.54, "HISS": 1.21, "TASK": 0.33, "r²SCAN": 0.04}, "against GaN": {"in the gap": ["HSE06", "HISS", "TASK", "r²SCAN"]}, "in_HSE06": {"both_charges_can_be_the_lowest": true, "mass_weighted_distortion_angstrom_root_u": 14.0, "note": "The two charges differ in their bonds, so the distortion and any relaxation energy include that rebonding, which may have a barrier.", "from the edges of GaN, eV": {"over_valence": 0.54, "under_conduction": 2.67}, "from the edges of amorphous SiO₂, eV": {"over_valence": 1.55, "under_conduction": 5.92}, "at the fixed atoms of charge +3": {"vertical_level_eV": 1.99, "relaxation_energy_eV": 1.45}, "at the fixed atoms of charge +2": {"vertical_level_eV": -0.49, "relaxation_energy_eV": 1.02}, "eV in a cell of twice the area": 0.45}}, {"charges": "+2/+1", "eV": {"HSE06": 0.93, "HISS": 0.33, "TASK": -0.45, "r²SCAN": -0.06}, "against GaN": {"in the gap": ["HSE06", "HISS"], "under the valence edge": ["TASK", "r²SCAN"]}, "in_HSE06": {"both_charges_can_be_the_lowest": false, "mass_weighted_distortion_angstrom_root_u": 11.9, "note": "The two charges differ in their bonds, so the distortion and any relaxation energy include that rebonding, which may have a barrier.", "from the edges of GaN, eV": {"over_valence": 0.93, "under_conduction": 2.28}, "from the edges of amorphous SiO₂, eV": {"over_valence": 1.95, "under_conduction": 5.52}, "at the fixed atoms of charge +2": {"vertical_level_eV": 1.75, "relaxation_energy_eV": 0.82}, "eV in a cell of twice the area": 1.05}}, {"charges": "+2/0", "eV": {"HSE06": 0.81, "HISS": 0.79, "TASK": -0.19, "r²SCAN": -0.02}, "against GaN": {"in the gap": ["HSE06", "HISS"], "under the valence edge": ["TASK", "r²SCAN"]}, "in_HSE06": {"both_charges_can_be_the_lowest": true, "mass_weighted_distortion_angstrom_root_u": 11.7, "note": "The two charges differ in their bonds, so the distortion and any relaxation energy include that rebonding, which may have a barrier.", "from the edges of GaN, eV": {"over_valence": 0.81, "under_conduction": 2.4}, "from the edges of amorphous SiO₂, eV": {"over_valence": 1.83, "under_conduction": 5.64}, "eV in a cell of twice the area": 0.87}}, {"charges": "+1/0", "eV": {"HSE06": 0.7, "HISS": 1.26, "TASK": 0.06, "r²SCAN": 0.03}, "against GaN": {"in the gap": ["HSE06", "HISS", "TASK", "r²SCAN"]}, "in_HSE06": {"both_charges_can_be_the_lowest": false, "mass_weighted_distortion_angstrom_root_u": 2.0, "from the edges of GaN, eV": {"over_valence": 0.7, "under_conduction": 2.51}, "from the edges of amorphous SiO₂, eV": {"over_valence": 1.71, "under_conduction": 5.76}, "at the fixed atoms of charge +1": {"vertical_level_eV": 1.08, "relaxation_energy_eV": 0.39}, "at the fixed atoms of charge 0": {"vertical_level_eV": 0.22, "relaxation_energy_eV": 0.48}, "eV in a cell of twice the area": 0.7}}, {"charges": "0/−1", "eV": {"HSE06": 1.4, "HISS": 1.71, "TASK": 0.69, "r²SCAN": 0.97}, "against GaN": {"in the gap": ["HSE06", "HISS", "TASK", "r²SCAN"]}, "in_HSE06": {"both_charges_can_be_the_lowest": true, "mass_weighted_distortion_angstrom_root_u": 8.5, "that without the shift of the whole GaN against the rest": 7.3, "note": "The two charges differ in their bonds, so the distortion and any relaxation energy include that rebonding, which may have a barrier.", "note_on_the_distortion": "Its largest move is O152's, about 6 Å from the defect, and may be a rearrangement of the stack's own. The atoms within 5 Å of the defect give 4.2 Å√u.", "from the edges of GaN, eV": {"over_valence": 1.4, "under_conduction": 1.81}, "from the edges of amorphous SiO₂, eV": {"over_valence": 2.42, "under_conduction": 5.05}, "at the fixed atoms of charge 0": {"vertical_level_eV": 1.92, "relaxation_energy_eV": 0.52}, "at the fixed atoms of charge −1": {"vertical_level_eV": 0.8, "relaxation_energy_eV": 0.6}, "eV in a cell of twice the area": 1.4}}, {"charges": "−1/−2", "eV": {"HSE06": 1.83, "HISS": 2.26, "TASK": 1.28, "r²SCAN": 1.34}, "against GaN": {"in the gap": ["HSE06", "HISS", "TASK", "r²SCAN"]}, "in_HSE06": {"both_charges_can_be_the_lowest": true, "mass_weighted_distortion_angstrom_root_u": 2.0, "from the edges of GaN, eV": {"over_valence": 1.83, "under_conduction": 1.38}, "from the edges of amorphous SiO₂, eV": {"over_valence": 2.84, "under_conduction": 4.63}, "at the fixed atoms of charge −1": {"vertical_level_eV": 2.42, "relaxation_energy_eV": 0.59}, "at the fixed atoms of charge −2": {"vertical_level_eV": 1.26, "relaxation_energy_eV": 0.56}, "eV in a cell of twice the area": 1.81}}, {"charges": "−2/−3", "eV": {"HSE06": 2.31, "HISS": 2.74, "TASK": 1.78, "r²SCAN": 1.84}, "against GaN": {"in the gap": ["HSE06", "HISS", "TASK", "r²SCAN"]}, "in_HSE06": {"both_charges_can_be_the_lowest": true, "mass_weighted_distortion_angstrom_root_u": 1.9, "from the edges of GaN, eV": {"over_valence": 2.31, "under_conduction": 0.9}, "from the edges of amorphous SiO₂, eV": {"over_valence": 3.32, "under_conduction": 4.15}, "at the fixed atoms of charge −2": {"vertical_level_eV": 2.97, "relaxation_energy_eV": 0.66}, "at the fixed atoms of charge −3": {"vertical_level_eV": 1.73, "relaxation_energy_eV": 0.57}, "eV in a cell of twice the area": 2.2}}], "U = E(q+1) + E(q−1) − 2E(q), in eV, by q": {"+3": {"HSE06": 0.66, "HISS": 0.92, "TASK": 0.95, "r²SCAN": 0.74}, "+2": {"HSE06": 0.4, "HISS": -0.88, "TASK": -0.78, "r²SCAN": -0.11}, "+1": {"HSE06": -0.24, "HISS": 0.94, "TASK": 0.51, "r²SCAN": 0.09}, "0": {"HSE06": 0.71, "HISS": 0.45, "TASK": 0.63, "r²SCAN": 0.94}, "−1": {"HSE06": 0.42, "HISS": 0.55, "TASK": 0.59, "r²SCAN": 0.37}, "−2": {"HSE06": 0.48, "HISS": 0.48, "TASK": 0.5, "r²SCAN": 0.5}}, "charge_states": [{"charge": "+4", "formation_energy_eV": {"HSE06": 5.79, "HISS": 4.94, "r²SCAN": 8.11}, "in_HSE06": {"net_spin_moment_mu_B": 1, "atoms": [{"atom": "N74", "bonds_angstrom": {"N102": 1.262, "N71": 1.39}, "bond_angles_degrees": [121.1], "iao_charge": 0.07, "iao_charge_in_the_clean_stack": -0.85}, {"atom": "N73", "bonds_angstrom": {"Ga89": 1.917, "Ga86": 1.934, "Ga58": 1.956}, "bond_angles_degrees": [115.1, 115.2, 117.2], "iao_charge": -0.58, "iao_charge_in_the_clean_stack": -0.85}, {"atom": "N71", "bonds_angstrom": {"N74": 1.39, "Ga84": 2.047, "Ga83": 2.057, "Ga56": 2.214}, "bond_angles_degrees": [98.3, 102.6, 102.7, 105.8, 121.4, 122.9], "iao_charge": -0.51, "iao_charge_in_the_clean_stack": -0.85}, {"atom": "N102", "bonds_angstrom": {"N74": 1.262, "Ga116": 2.04, "Ga119": 2.137}, "bond_angles_degrees": [107.9, 117.3, 120.9], "iao_charge": -0.35, "iao_charge_in_the_clean_stack": -0.85}, {"atom": "Ga59", "bonds_angstrom": {"N34": 1.874, "N45": 1.881, "N42": 1.889, "N14": 2.322}, "bond_angles_degrees": [88.3, 90.2, 91.2, 119.3, 119.6, 121.1], "iao_charge": 0.91, "iao_charge_in_the_clean_stack": 0.86}, {"atom": "Ga79", "bonds_angstrom": {"N67": 1.86, "N72": 1.861, "N94": 1.877}, "bond_angles_degrees": [116.2, 117.4, 118.6], "iao_charge": 0.9, "iao_charge_in_the_clean_stack": 0.86}, {"atom": "Ga90", "bonds_angstrom": {"N75": 1.858, "N69": 1.866, "N105": 1.872}, "bond_angles_degrees": [115.0, 116.9, 121.4], "iao_charge": 0.92, "iao_charge_in_the_clean_stack": 0.86}, {"atom": "Ga118", "bonds_angstrom": {"N101": 1.875, "N133": 1.881, "N104": 1.887}, "bond_angles_degrees": [116.0, 117.8, 119.3], "iao_charge": 0.9, "iao_charge_in_the_clean_stack": 0.85}], "distances_across_the_defect_angstrom": {"N74–N102": 1.26, "N74–N71": 1.39, "N71–N102": 2.31, "N74–N73": 2.9, "N73–N71": 3.3, "N73–N102": 3.39}, "new_bonds_angstrom": {"N14–Ga59": 2.32, "N71–N74": 1.39, "N74–N102": 1.26}, "broken_bonds_angstrom": {"Ga59–N74": 3.94, "N74–Ga79": 3.06, "N74–Ga90": 3.79, "N102–Ga118": 2.88}, "largest_move_of_a_host_atom_angstrom": {"within 5 Å": 2.01, "beyond": 0.24}, "hirshfeld_spins": {"N73": 0.76}, "hyperfine_couplings_MHz": [{"atom": "Ga89", "isotope": "Ga-69", "isotropic": -117.4, "principal_values": [-119.6, -117.4, -115.2]}, {"atom": "Ga86", "isotope": "Ga-69", "isotropic": -111.0, "principal_values": [-112.7, -111.3, -109.0]}, {"atom": "N73", "isotope": "N-14", "isotropic": 33.6, "principal_values": [-5.8, -5.7, 112.2]}, {"atom": "Ga58", "isotope": "Ga-69", "isotropic": -96.5, "principal_values": [-102.0, -98.1, -89.5]}], "localised_orbitals": [{"eV": 0.52, "spin": "down", "filling": 0.0, "share_on_the_near_atoms": 0.83, "largest_shares": {"N73": 0.65}}, {"eV": 1.37, "spin": "up", "filling": 0.0, "share_on_the_near_atoms": 0.79, "largest_shares": {"N74": 0.3, "N102": 0.21, "N71": 0.07, "Ga79": 0.06}}, {"eV": 1.41, "spin": "down", "filling": 0.0, "share_on_the_near_atoms": 0.78, "largest_shares": {"N74": 0.27, "N102": 0.18, "Ga79": 0.07, "N71": 0.06}}], "included_correction_for_periodic_images_eV": 1.78, "near_atoms_angstrom": {"N74": [-0.58, 0.3, 0.22], "N102": [-0.42, 0.19, 1.47], "N71": [-1.59, -0.39, -0.44], "N73": [1.52, -1.44, -0.78], "Ga119": [0.45, 1.85, 2.49], "Ga83": [-2.18, -2.29, 0.08], "Ga56": [-1.7, -0.44, -2.65], "Ga86": [0.86, -3.08, 0.02], "Ga89": [3.14, -0.75, -0.03], "Ga84": [-3.15, 0.84, 0.06], "Ga116": [-1.9, -0.57, 2.65], "Ga58": [1.37, -1.29, -2.73], "N42": [0.04, -0.03, -3.32], "Ga118": [1.54, -1.5, 2.74], "Ga79": [-1.16, 3.3, 0.09], "Ga90": [2.59, 2.36, 0.04], "N105": [2.22, 2.24, 1.87], "N104": [3.06, -0.74, 1.91], "N101": [0.81, -3.05, 1.98], "Ga59": [0.49, 1.81, -3.26], "N94": [-0.93, 3.09, 1.94], "N72": [-2.69, 2.56, -0.67], "N75": [3.6, 0.99, -0.71], "N45": [2.3, 2.32, -3.19], "N34": [-0.88, 3.09, -3.27], "N67": [-0.45, 4.85, -0.66], "N69": [2.66, 4.1, -0.64], "N133": [1.3, -1.3, 4.59], "N14": [0.57, 1.8, -5.58]}}, "change of HSE06's formation energy in a cell of twice the area, eV": -0.17}, {"charge": "+3", "formation_energy_eV": {"HSE06": 5.67, "HISS": 5.23, "r²SCAN": 7.42}, "in_HSE06": {"net_spin_moment_mu_B": 0, "atoms": [{"atom": "N74", "bonds_angstrom": {"N102": 1.262, "N71": 1.395}, "bond_angles_degrees": [120.8], "iao_charge": 0.1, "iao_charge_in_the_clean_stack": -0.85}, {"atom": "N73", "bonds_angstrom": {"Ga89": 1.85, "Ga86": 1.865, "Ga58": 1.876}, "bond_angles_degrees": [111.2, 111.5, 112.8], "iao_charge": -0.92, "iao_charge_in_the_clean_stack": -0.85}, {"atom": "N71", "bonds_angstrom": {"N74": 1.395, "Ga84": 2.025, "Ga83": 2.053, "Ga56": 2.205}, "bond_angles_degrees": [97.6, 101.9, 103.4, 106.8, 121.1, 123.4], "iao_charge": -0.51, "iao_charge_in_the_clean_stack": -0.85}, {"atom": "N102", "bonds_angstrom": {"N74": 1.262, "Ga116": 2.025, "Ga119": 2.103}, "bond_angles_degrees": [109.2, 116.6, 120.6], "iao_charge": -0.36, "iao_charge_in_the_clean_stack": -0.85}, {"atom": "Ga59", "bonds_angstrom": {"N42": 1.878, "N45": 1.878, "N34": 1.879}, "bond_angles_degrees": [119.4, 120.1, 120.3], "iao_charge": 0.91, "iao_charge_in_the_clean_stack": 0.86}, {"atom": "Ga79", "bonds_angstrom": {"N67": 1.859, "N72": 1.86, "N94": 1.877}, "bond_angles_degrees": [115.8, 117.2, 118.5], "iao_charge": 0.9, "iao_charge_in_the_clean_stack": 0.86}, {"atom": "Ga90", "bonds_angstrom": {"N75": 1.853, "N69": 1.87, "N105": 1.877}, "bond_angles_degrees": [113.8, 117.3, 121.6], "iao_charge": 0.92, "iao_charge_in_the_clean_stack": 0.86}, {"atom": "Ga118", "bonds_angstrom": {"N101": 1.87, "N104": 1.882, "N133": 1.895}, "bond_angles_degrees": [115.6, 118.3, 118.6], "iao_charge": 0.9, "iao_charge_in_the_clean_stack": 0.85}], "distances_across_the_defect_angstrom": {"N74–N102": 1.26, "N74–N71": 1.39, "N71–N102": 2.31, "N74–N73": 2.78, "N73–N71": 3.17, "N73–N102": 3.26}, "new_bonds_angstrom": {"N71–N74": 1.39, "N74–N102": 1.26}, "broken_bonds_angstrom": {"Ga59–N74": 3.88, "N74–Ga79": 3.01, "N74–Ga90": 3.77, "N102–Ga118": 2.88}, "largest_move_of_a_host_atom_angstrom": {"within 5 Å": 2.0, "beyond": 0.2}, "localised_orbitals": [{"eV": -0.56, "spin": "both", "filling": 1.0, "share_on_the_near_atoms": 0.73, "largest_shares": {"N73": 0.57}}, {"eV": 1.8, "spin": "both", "filling": 0.0, "share_on_the_near_atoms": 0.77, "largest_shares": {"N74": 0.28, "N102": 0.18, "Ga79": 0.07, "N71": 0.06}}, {"eV": 2.17, "spin": "both", "filling": 0.0, "share_on_the_near_atoms": 0.57, "largest_shares": {"Ga90": 0.18, "N74": 0.11, "Ga79": 0.11, "Ga59": 0.06}}], "included_correction_for_periodic_images_eV": 1.0, "near_atoms_angstrom": {"N74": [-0.6, 0.34, 0.23], "N102": [-0.44, 0.21, 1.48], "N71": [-1.61, -0.37, -0.43], "N73": [1.41, -1.33, -0.73], "Ga86": [0.9, -2.98, -0.03], "Ga119": [0.44, 1.84, 2.48], "Ga83": [-2.16, -2.28, 0.07], "Ga89": [3.05, -0.79, -0.08], "Ga56": [-1.69, -0.44, -2.63], "Ga58": [1.38, -1.29, -2.6], "Ga84": [-3.15, 0.84, 0.06], "Ga116": [-1.9, -0.57, 2.63], "N42": [0.05, -0.03, -3.32], "Ga118": [1.53, -1.5, 2.71], "Ga90": [2.58, 2.34, 0.03], "Ga79": [-1.15, 3.29, 0.09], "N105": [2.21, 2.24, 1.87], "N104": [3.06, -0.75, 1.9], "Ga59": [0.49, 1.79, -3.2], "N101": [0.81, -3.06, 1.97], "N94": [-0.93, 3.1, 1.94], "N72": [-2.69, 2.56, -0.67], "N75": [3.61, 0.98, -0.7], "N45": [2.29, 2.32, -3.18], "N34": [-0.88, 3.08, -3.26], "N67": [-0.45, 4.85, -0.65], "N69": [2.65, 4.09, -0.63], "N133": [1.3, -1.3, 4.58]}}, "change of HSE06's formation energy in a cell of twice the area, eV": -0.04, "higher_forms_without_the_electronic_search": {"HSE06": [{"eV_higher": 0.18, "net_spin_moment_mu_B": 0, "new_bonds_angstrom": {"N71–N74": 1.13}, "broken_bonds_angstrom": {"Ga56–N71": 2.64, "Ga59–N74": 3.53, "N71–Ga83": 2.35, "N71–Ga84": 2.37, "N74–Ga79": 3.31, "N74–Ga90": 3.78}}], "r²SCAN": [{"eV_higher": 0.07, "net_spin_moment_mu_B": 0, "new_bonds_angstrom": {"N71–N74": 1.42, "N74–N102": 1.28}, "broken_bonds_angstrom": {"Ga59–N74": 3.86, "N74–Ga79": 3.03, "N74–Ga90": 3.73, "N102–Ga118": 2.79}}, {"eV_higher": 0.13, "net_spin_moment_mu_B": 0, "new_bonds_angstrom": {"N71–N74": 1.56, "N73–N74": 1.55, "N74–N102": 1.6}, "broken_bonds_angstrom": {"Ga59–N74": 3.8, "N74–Ga79": 3.57, "N74–Ga90": 3.63}}, {"eV_higher": 0.19, "net_spin_moment_mu_B": 0, "new_bonds_angstrom": {"N71–N102": 1.57, "N73–N102": 1.56, "N74–N102": 1.55}, "broken_bonds_angstrom": {"N102–Ga116": 3.66, "N102–Ga118": 3.63, "N102–Ga119": 3.64}}]}}, {"charge": "+2", "formation_energy_eV": {"HSE06": 6.21, "HISS": 6.44, "r²SCAN": 7.46}, "in_HSE06": {"net_spin_moment_mu_B": 1, "atoms": [{"atom": "N74", "bonds_angstrom": {"N102": 1.426, "Ga59": 2.075, "Ga79": 2.15, "Ga90": 2.174}, "bond_angles_degrees": [96.7, 101.5, 102.3, 108.9, 121.7, 122.5], "iao_charge": -0.53, "iao_charge_in_the_clean_stack": -0.85}, {"atom": "N73", "bonds_angstrom": {"N102": 1.429, "Ga58": 2.088, "Ga89": 2.15, "Ga86": 2.152}, "bond_angles_degrees": [96.9, 102.1, 103.6, 109.4, 120.7, 121.3], "iao_charge": -0.53, "iao_charge_in_the_clean_stack": -0.85}, {"atom": "N71", "bonds_angstrom": {"N102": 1.432, "Ga56": 2.105, "Ga84": 2.136, "Ga83": 2.17}, "bond_angles_degrees": [95.4, 102.9, 103.4, 109.7, 121.2, 121.4], "iao_charge": -0.53, "iao_charge_in_the_clean_stack": -0.85}, {"atom": "N102", "bonds_angstrom": {"N74": 1.426, "N73": 1.429, "N71": 1.432}, "bond_angles_degrees": [117.5, 117.6, 117.9], "iao_charge": 0.28, "iao_charge_in_the_clean_stack": -0.85}, {"atom": "Ga116", "bonds_angstrom": {"N98": 1.963, "N99": 1.992, "N131": 2.003}, "bond_angles_degrees": [102.1, 109.2, 111.0], "iao_charge": 0.63, "iao_charge_in_the_clean_stack": 0.85}, {"atom": "Ga118", "bonds_angstrom": {"N133": 1.955, "N101": 1.961, "N104": 1.975}, "bond_angles_degrees": [104.8, 109.4, 111.4], "iao_charge": 0.65, "iao_charge_in_the_clean_stack": 0.85}, {"atom": "Ga119", "bonds_angstrom": {"N134": 1.923, "N105": 1.95, "N94": 1.966}, "bond_angles_degrees": [106.4, 109.4, 111.3], "iao_charge": 0.68, "iao_charge_in_the_clean_stack": 0.85}], "distances_across_the_defect_angstrom": {"N74–N102": 1.43, "N73–N102": 1.43, "N71–N102": 1.43, "N74–N73": 2.44, "N73–N71": 2.45, "N74–N71": 2.45}, "new_bonds_angstrom": {"N71–N102": 1.43, "N73–N102": 1.43, "N74–N102": 1.43}, "broken_bonds_angstrom": {"N102–Ga116": 3.58, "N102–Ga118": 3.6, "N102–Ga119": 3.61}, "largest_move_of_a_host_atom_angstrom": {"within 5 Å": 2.44, "beyond": 0.12}, "hirshfeld_spins": {"N102": 0.42, "N74": 0.1, "N73": 0.1, "N71": 0.09}, "hyperfine_couplings_MHz": [{"atom": "N102", "isotope": "N-14", "isotropic": 69.2, "principal_values": [38.6, 38.6, 130.5]}, {"atom": "Ga56", "isotope": "Ga-69", "isotropic": 63.0, "principal_values": [50.1, 50.9, 88.1]}, {"atom": "Ga59", "isotope": "Ga-69", "isotropic": 58.3, "principal_values": [45.0, 45.9, 84.1]}, {"atom": "N74", "isotope": "N-14", "isotropic": 5.1, "principal_values": [-1.0, -0.4, 16.8]}], "localised_orbitals": [{"eV": -0.64, "spin": "up", "filling": 1.0, "share_on_the_near_atoms": 0.47, "largest_shares": {"N102": 0.1, "N74": 0.07, "N73": 0.06, "N71": 0.05}}, {"eV": -0.41, "spin": "down", "filling": 1.0, "share_on_the_near_atoms": 0.44, "largest_shares": {"Ga116": 0.14, "Ga118": 0.13, "Ga119": 0.12, "N134": 0.05}}, {"eV": -0.24, "spin": "up", "filling": 1.0, "share_on_the_near_atoms": 0.52, "largest_shares": {"N102": 0.11, "Ga116": 0.09, "Ga118": 0.08, "Ga119": 0.07}}, {"eV": 1.58, "spin": "down", "filling": 0.0, "share_on_the_near_atoms": 0.82, "largest_shares": {"N102": 0.36, "N74": 0.09, "N73": 0.09, "N71": 0.08}}], "included_correction_for_periodic_images_eV": 0.43, "near_atoms_angstrom": {"N102": [0.0, -0.01, -0.47], "N74": [0.35, 1.36, -0.68], "N71": [-1.36, -0.39, -0.7], "N73": [1.02, -0.99, -0.69], "Ga84": [-2.98, 0.79, 0.03], "Ga79": [-0.9, 2.96, 0.02], "Ga86": [0.79, -2.99, 0.05], "Ga89": [3.03, -0.69, -0.01], "Ga83": [-2.13, -2.28, 0.03], "Ga90": [2.24, 2.2, -0.01], "Ga116": [-1.59, -0.5, 2.7], "Ga118": [1.23, -1.19, 2.7], "Ga119": [0.48, 1.71, 2.67], "Ga59": [0.44, 1.73, -2.72], "Ga58": [1.29, -1.26, -2.75], "Ga56": [-1.73, -0.48, -2.77], "N42": [0.01, -0.01, -3.41], "N104": [2.99, -0.74, 1.92], "N99": [-2.98, 0.73, 1.97], "N94": [-0.83, 2.99, 1.95], "N105": [2.2, 2.21, 1.92], "N101": [0.82, -2.98, 1.99], "N98": [-2.16, -2.23, 1.97], "N134": [0.56, 1.8, 4.59], "N133": [1.32, -1.27, 4.65], "N131": [-1.69, -0.5, 4.7]}}, "change of HSE06's formation energy in a cell of twice the area, eV": -0.13, "higher_forms_without_the_electronic_search": {"r²SCAN": [{"eV_higher": 0.29, "net_spin_moment_mu_B": 1, "new_bonds_angstrom": {"N71–N74": 1.46, "N74–N102": 1.45}, "broken_bonds_angstrom": {"Ga59–N74": 3.84, "N74–Ga79": 2.94, "N74–Ga90": 3.64}}, {"eV_higher": 0.33, "net_spin_moment_mu_B": 1, "new_bonds_angstrom": {"Ga59–N102": 2.29, "N74–N102": 1.19, "Ga79–N102": 2.3, "Ga90–N102": 2.3}, "broken_bonds_angstrom": {"Ga59–N74": 3.13, "N74–Ga79": 2.94, "N74–Ga90": 2.95, "N102–Ga116": 4.47, "N102–Ga118": 4.47, "N102–Ga119": 3.32}}, {"eV_higher": 0.42, "net_spin_moment_mu_B": 1, "new_bonds_angstrom": {"N71–N74": 1.24}, "broken_bonds_angstrom": {"N71–Ga83": 3.35, "N74–Ga90": 3.4}}]}}, {"charge": "+1", "formation_energy_eV": {"HSE06": 7.14, "HISS": 6.77, "r²SCAN": 7.4}, "in_HSE06": {"net_spin_moment_mu_B": 0, "atoms": [{"atom": "N74", "bonds_angstrom": {"Ga79": 1.936, "Ga90": 1.939, "Ga59": 1.956}, "bond_angles_degrees": [114.3, 115.3, 116.4], "iao_charge": -0.57, "iao_charge_in_the_clean_stack": -0.85}, {"atom": "N73", "bonds_angstrom": {"Ga89": 1.936, "Ga86": 1.94, "Ga58": 1.956}, "bond_angles_degrees": [115.3, 115.4, 116.7], "iao_charge": -0.58, "iao_charge_in_the_clean_stack": -0.85}, {"atom": "N71", "bonds_angstrom": {"Ga84": 1.933, "Ga83": 1.944, "Ga56": 1.964}, "bond_angles_degrees": [114.1, 116.7, 116.8], "iao_charge": -0.57, "iao_charge_in_the_clean_stack": -0.85}, {"atom": "N102", "bonds_angstrom": {"Ga116": 1.928, "Ga118": 1.934, "Ga119": 1.937}, "bond_angles_degrees": [114.6, 116.1, 118.2], "iao_charge": -0.58, "iao_charge_in_the_clean_stack": -0.85}], "distances_across_the_defect_angstrom": {"N74–N71": 3.57, "N74–N73": 3.57, "N73–N71": 3.6, "N74–N102": 3.63, "N73–N102": 3.68, "N71–N102": 3.7}, "largest_move_of_a_host_atom_angstrom": {"within 5 Å": 0.31, "beyond": 0.05}, "hirshfeld_spins": {"N71": 0.76, "N74": 0.76, "N73": -0.76, "N102": -0.75}, "localised_orbitals": [{"eV": 1.25, "spin": "down", "filling": 0.0, "share_on_the_near_atoms": 0.82, "largest_shares": {"N74": 0.36, "N71": 0.34}}, {"eV": 1.27, "spin": "up", "filling": 0.0, "share_on_the_near_atoms": 0.8, "largest_shares": {"N102": 0.36, "N73": 0.33}}, {"eV": 1.7, "spin": "up", "filling": 0.0, "share_on_the_near_atoms": 0.81, "largest_shares": {"N73": 0.38, "N102": 0.34}}], "included_correction_for_periodic_images_eV": 0.12, "near_atoms_angstrom": {"N74": [0.5, 2.0, -0.73], "N73": [1.49, -1.44, -0.76], "N71": [-2.0, -0.56, -0.78], "N102": [0.02, 0.02, 2.28], "Ga86": [0.85, -3.08, 0.05], "Ga83": [-2.2, -2.32, 0.02], "Ga84": [-3.1, 0.81, 0.02], "Ga89": [3.13, -0.73, -0.01], "Ga79": [-0.92, 3.09, 0.02], "Ga90": [2.28, 2.28, 0.0], "Ga59": [0.45, 1.77, -2.67], "Ga116": [-1.78, -0.53, 2.67], "Ga119": [0.5, 1.86, 2.63], "Ga118": [1.37, -1.3, 2.66], "Ga58": [1.33, -1.29, -2.71], "N42": [0.0, -0.01, -3.29], "Ga56": [-1.79, -0.49, -2.73]}}, "change of HSE06's formation energy in a cell of twice the area, eV": -0.02, "higher_forms_without_the_electronic_search": {"HSE06": [{"eV_higher": 0.05, "net_spin_moment_mu_B": 4}], "r²SCAN": [{"eV_higher": 0.05, "net_spin_moment_mu_B": 4}, {"eV_higher": 0.3, "net_spin_moment_mu_B": 0, "new_bonds_angstrom": {"N71–N102": 1.56, "N73–N102": 1.55, "N74–N102": 1.55}, "broken_bonds_angstrom": {"N102–Ga116": 3.35, "N102–Ga118": 3.37, "N102–Ga119": 3.39}}, {"eV_higher": 0.57, "net_spin_moment_mu_B": 0, "new_bonds_angstrom": {"N71–N74": 1.17}, "broken_bonds_angstrom": {"Ga56–N71": 2.51, "Ga59–N74": 3.13, "N74–Ga79": 3.07, "N74–Ga90": 3.53}}, {"eV_higher": 0.63, "net_spin_moment_mu_B": 0, "new_bonds_angstrom": {"N71–N74": 1.24}, "broken_bonds_angstrom": {"N71–Ga83": 3.35, "N74–Ga90": 3.4}}, {"eV_higher": 1.42, "net_spin_moment_mu_B": 0}, {"eV_higher": 2.13, "net_spin_moment_mu_B": 0, "new_bonds_angstrom": {"N70–N73": 1.67}, "broken_bonds_angstrom": {"N70–Ga85": 3.04}}]}}, {"charge": "0", "formation_energy_eV": {"HSE06": 7.84, "HISS": 8.03, "r²SCAN": 7.43}, "in_HSE06": {"net_spin_moment_mu_B": 3, "atoms": [{"atom": "N74", "bonds_angstrom": {"Ga79": 1.889, "Ga90": 1.892, "Ga59": 1.898}, "bond_angles_degrees": [110.9, 111.7, 113.1], "iao_charge": -0.81, "iao_charge_in_the_clean_stack": -0.85}, {"atom": "N73", "bonds_angstrom": {"Ga89": 1.922, "Ga86": 1.929, "Ga58": 1.939}, "bond_angles_degrees": [115.0, 115.3, 116.4], "iao_charge": -0.61, "iao_charge_in_the_clean_stack": -0.85}, {"atom": "N71", "bonds_angstrom": {"Ga84": 1.92, "Ga83": 1.933, "Ga56": 1.948}, "bond_angles_degrees": [114.2, 116.4, 116.4], "iao_charge": -0.6, "iao_charge_in_the_clean_stack": -0.85}, {"atom": "N102", "bonds_angstrom": {"Ga116": 1.913, "Ga118": 1.921, "Ga119": 1.924}, "bond_angles_degrees": [114.6, 115.9, 118.1], "iao_charge": -0.61, "iao_charge_in_the_clean_stack": -0.85}], "distances_across_the_defect_angstrom": {"N74–N73": 3.42, "N74–N71": 3.43, "N74–N102": 3.47, "N73–N71": 3.56, "N73–N102": 3.64, "N71–N102": 3.67}, "largest_move_of_a_host_atom_angstrom": {"within 5 Å": 0.29, "beyond": 0.03}, "hirshfeld_spins": {"N71": 0.71, "N102": 0.7, "N73": 0.7, "N74": 0.29}, "hyperfine_couplings_MHz": [{"atom": "N71", "isotope": "N-14", "isotropic": 12.3, "principal_values": [0.0, 0.0, 36.9]}, {"atom": "N102", "isotope": "N-14", "isotropic": 12.0, "principal_values": [-0.2, -0.2, 36.5]}, {"atom": "N73", "isotope": "N-14", "isotropic": 12.3, "principal_values": [0.2, 0.2, 36.5]}, {"atom": "N74", "isotope": "N-14", "isotropic": 11.1, "principal_values": [6.0, 6.1, 21.3]}], "localised_orbitals": [{"eV": 0.39, "spin": "down", "filling": 1.0, "share_on_the_near_atoms": 0.76, "largest_shares": {"N74": 0.43, "N73": 0.09, "N102": 0.07, "N71": 0.07}}, {"eV": 1.69, "spin": "down", "filling": 0.0, "share_on_the_near_atoms": 0.82, "largest_shares": {"N74": 0.24, "N102": 0.18, "N71": 0.16, "N73": 0.14}}, {"eV": 1.99, "spin": "down", "filling": 0.0, "share_on_the_near_atoms": 0.81, "largest_shares": {"N102": 0.45, "N73": 0.14, "N71": 0.14}}, {"eV": 2.08, "spin": "down", "filling": 0.0, "share_on_the_near_atoms": 0.82, "largest_shares": {"N73": 0.36, "N71": 0.35}}], "included_correction_for_periodic_images_eV": 0.0, "near_atoms_angstrom": {"N74": [0.46, 1.85, -0.67], "N73": [1.47, -1.42, -0.76], "N71": [-1.98, -0.55, -0.77], "N102": [0.01, 0.02, 2.25], "Ga59": [0.44, 1.76, -2.56], "Ga79": [-0.86, 3.02, -0.01], "Ga90": [2.2, 2.25, -0.03], "Ga86": [0.84, -3.06, 0.03], "Ga83": [-2.2, -2.3, 0.01], "Ga89": [3.11, -0.72, -0.03], "Ga84": [-3.09, 0.81, 0.01], "Ga119": [0.5, 1.85, 2.59], "Ga116": [-1.77, -0.53, 2.64], "Ga118": [1.36, -1.29, 2.64], "Ga58": [1.31, -1.28, -2.69], "Ga56": [-1.77, -0.49, -2.71], "N42": [0.0, -0.01, -3.31]}}, "change of HSE06's formation energy in a cell of twice the area, eV": -0.02, "higher_forms_without_the_electronic_search": {"HSE06": [{"eV_higher": 0.05, "net_spin_moment_mu_B": 1}], "r²SCAN": [{"eV_higher": 0.11, "net_spin_moment_mu_B": 1}]}}, {"charge": "−1", "formation_energy_eV": {"HSE06": 9.24, "HISS": 9.74, "r²SCAN": 8.4}, "in_HSE06": {"net_spin_moment_mu_B": 2, "atoms": [{"atom": "N74", "bonds_angstrom": {"Ga90": 1.925, "Ga79": 1.925, "Ga59": 1.932}, "bond_angles_degrees": [115.6, 116.0, 116.0], "iao_charge": -0.58, "iao_charge_in_the_clean_stack": -0.85}, {"atom": "N73", "bonds_angstrom": {"Ga89": 1.927, "Ga86": 1.931, "Ga58": 1.939}, "bond_angles_degrees": [115.5, 116.7, 116.8], "iao_charge": -0.58, "iao_charge_in_the_clean_stack": -0.85}, {"atom": "N71", "bonds_angstrom": {"Ga84": 1.861, "Ga56": 1.865, "Ga83": 1.871}, "bond_angles_degrees": [110.6, 114.0, 114.5], "iao_charge": -0.9, "iao_charge_in_the_clean_stack": -0.85}, {"atom": "N102", "bonds_angstrom": {"Ga118": 1.849, "Ga116": 1.856, "Ga119": 1.861}, "bond_angles_degrees": [111.1, 113.7, 114.7], "iao_charge": -0.9, "iao_charge_in_the_clean_stack": -0.85}, {"atom": "Ga136", "bonds_angstrom": {"N129": 1.872, "N122": 1.898, "N121": 1.904}, "bond_angles_degrees": [112.7, 116.1, 119.9], "iao_charge": 0.97, "iao_charge_in_the_clean_stack": 0.96}, {"atom": "O153", "bonds_angstrom": {"Si185": 1.632, "Ga150": 1.856}, "bond_angles_degrees": [114.1], "iao_charge": -0.86, "iao_charge_in_the_clean_stack": -0.81}, {"atom": "Ga149", "bonds_angstrom": {"N123": 1.872, "N133": 1.875, "N135": 1.9}, "bond_angles_degrees": [113.5, 118.4, 118.5], "iao_charge": 0.98, "iao_charge_in_the_clean_stack": 0.98}, {"atom": "O152", "bonds_angstrom": {"Si201": 1.597, "Ga148": 1.808}, "bond_angles_degrees": [127.4], "iao_charge": -0.87, "iao_charge_in_the_clean_stack": -0.81}], "distances_across_the_defect_angstrom": {"N74–N71": 3.46, "N71–N102": 3.47, "N74–N102": 3.48, "N73–N71": 3.49, "N73–N102": 3.54, "N74–N73": 3.59}, "broken_bonds_angstrom": {"Ga136–O153": 2.8, "Ga149–O152": 3.12}, "largest_move_of_a_host_atom_angstrom": {"within 5 Å": 0.27, "beyond": 0.82}, "hirshfeld_spins": {"N74": 0.75, "N73": 0.74}, "hyperfine_couplings_MHz": [{"atom": "N74", "isotope": "N-14", "isotropic": 19.1, "principal_values": [-0.3, -0.2, 57.8]}, {"atom": "N73", "isotope": "N-14", "isotropic": 18.5, "principal_values": [-0.9, -0.8, 57.2]}, {"atom": "N71", "isotope": "N-14", "isotropic": 4.6, "principal_values": [2.7, 3.0, 8.0]}, {"atom": "N102", "isotope": "N-14", "isotropic": 3.3, "principal_values": [1.9, 2.2, 5.8]}], "localised_orbitals": [{"eV": 0.46, "spin": "up", "filling": 1.0, "share_on_the_near_atoms": 0.68, "largest_shares": {"N102": 0.3, "N71": 0.27}}, {"eV": 0.46, "spin": "down", "filling": 1.0, "share_on_the_near_atoms": 0.68, "largest_shares": {"N102": 0.29, "N71": 0.22}}, {"eV": 0.8, "spin": "up", "filling": 1.0, "share_on_the_near_atoms": 0.76, "largest_shares": {"N71": 0.34, "N102": 0.32}}, {"eV": 1.03, "spin": "down", "filling": 1.0, "share_on_the_near_atoms": 0.78, "largest_shares": {"N71": 0.37, "N102": 0.31}}, {"eV": 2.21, "spin": "down", "filling": 0.0, "share_on_the_near_atoms": 0.83, "largest_shares": {"N74": 0.32, "N73": 0.32, "N71": 0.05}}, {"eV": 2.54, "spin": "down", "filling": 0.0, "share_on_the_near_atoms": 0.83, "largest_shares": {"N73": 0.36, "N74": 0.36}}], "included_correction_for_periodic_images_eV": 0.14, "near_atoms_angstrom": {"N71": [-1.85, -0.48, -0.76], "N102": [0.04, 0.07, 2.09], "N73": [1.51, -1.4, -0.77], "N74": [0.51, 2.04, -0.74], "Ga83": [-2.16, -2.17, -0.02], "Ga116": [-1.67, -0.46, 2.58], "Ga84": [-3.01, 0.77, -0.02], "Ga118": [1.3, -1.19, 2.59], "Ga86": [0.85, -3.02, 0.04], "Ga119": [0.49, 1.81, 2.59], "Ga56": [-1.78, -0.47, -2.63], "Ga89": [3.13, -0.69, 0.0], "Ga59": [0.44, 1.78, -2.65], "Ga79": [-0.9, 3.1, 0.02], "Ga90": [2.27, 2.32, 0.0], "Ga58": [1.32, -1.25, -2.69], "N42": [0.0, 0.02, -3.32], "N133": [1.35, -1.23, 4.64], "Ga149": [3.15, -0.75, 4.87], "N135": [3.64, 1.06, 4.57], "Ga150": [2.35, 2.41, 5.14], "N123": [4.47, -1.97, 4.38], "N129": [2.68, 4.17, 4.37], "Ga148": [3.95, -3.71, 5.07], "O153": [3.14, 2.94, 6.73], "Ga136": [4.41, 4.63, 4.9], "N121": [-5.65, 3.38, 4.7], "O152": [3.84, -3.13, 6.78], "N122": [5.27, -5.03, 4.52], "Si201": [2.57, -3.21, 7.75], "Si185": [2.13, 3.73, 7.74]}}, "change of HSE06's formation energy in a cell of twice the area, eV": -0.02, "higher_forms_without_the_electronic_search": {"r²SCAN": [{"eV_higher": 0.58, "net_spin_moment_mu_B": 0}, {"eV_higher": 1.8, "net_spin_moment_mu_B": 0, "new_bonds_angstrom": {"N70–N73": 1.66}, "broken_bonds_angstrom": {"N70–Ga85": 3.06}}]}}, {"charge": "−2", "formation_energy_eV": {"HSE06": 11.07, "HISS": 12.0, "r²SCAN": 9.74}, "in_HSE06": {"net_spin_moment_mu_B": 1, "atoms": [{"atom": "N74", "bonds_angstrom": {"Ga90": 1.846, "Ga59": 1.849, "Ga79": 1.852}, "bond_angles_degrees": [113.3, 113.5, 113.8], "iao_charge": -0.91, "iao_charge_in_the_clean_stack": -0.85}, {"atom": "N73", "bonds_angstrom": {"Ga89": 1.923, "Ga86": 1.928, "Ga58": 1.935}, "bond_angles_degrees": [116.3, 116.5, 117.2], "iao_charge": -0.57, "iao_charge_in_the_clean_stack": -0.85}, {"atom": "N71", "bonds_angstrom": {"Ga84": 1.85, "Ga83": 1.853, "Ga56": 1.856}, "bond_angles_degrees": [112.2, 114.7, 115.5], "iao_charge": -0.91, "iao_charge_in_the_clean_stack": -0.85}, {"atom": "N102", "bonds_angstrom": {"Ga118": 1.834, "Ga116": 1.839, "Ga119": 1.854}, "bond_angles_degrees": [113.1, 114.9, 116.3], "iao_charge": -0.91, "iao_charge_in_the_clean_stack": -0.85}, {"atom": "Ga136", "bonds_angstrom": {"N129": 1.868, "N122": 1.893, "N121": 1.902}, "bond_angles_degrees": [113.3, 116.8, 120.0], "iao_charge": 0.96, "iao_charge_in_the_clean_stack": 0.96}, {"atom": "O153", "bonds_angstrom": {"Si185": 1.627, "Ga150": 1.857}, "bond_angles_degrees": [114.5], "iao_charge": -0.87, "iao_charge_in_the_clean_stack": -0.81}, {"atom": "Ga149", "bonds_angstrom": {"N133": 1.871, "N123": 1.872, "N135": 1.895}, "bond_angles_degrees": [113.8, 118.2, 119.1], "iao_charge": 0.97, "iao_charge_in_the_clean_stack": 0.98}, {"atom": "O152", "bonds_angstrom": {"Si201": 1.595, "Ga148": 1.811}, "bond_angles_degrees": [127.2], "iao_charge": -0.87, "iao_charge_in_the_clean_stack": -0.81}], "distances_across_the_defect_angstrom": {"N74–N71": 3.43, "N74–N102": 3.46, "N74–N73": 3.51, "N73–N71": 3.53, "N71–N102": 3.54, "N73–N102": 3.59}, "broken_bonds_angstrom": {"Ga136–O153": 2.86, "Ga149–O152": 3.19}, "largest_move_of_a_host_atom_angstrom": {"within 5 Å": 0.27, "beyond": 0.87}, "hirshfeld_spins": {"N73": 0.75}, "hyperfine_couplings_MHz": [{"atom": "N73", "isotope": "N-14", "isotropic": 37.9, "principal_values": [-1.1, -1.0, 115.7]}, {"atom": "Ga89", "isotope": "Ga-69", "isotropic": -108.3, "principal_values": [-109.8, -109.1, -106.1]}, {"atom": "Ga86", "isotope": "Ga-69", "isotropic": -105.7, "principal_values": [-107.0, -106.6, -103.7]}, {"atom": "Ga58", "isotope": "Ga-69", "isotropic": -101.0, "principal_values": [-106.2, -102.5, -94.2]}], "localised_orbitals": [{"eV": 1.34, "spin": "up", "filling": 1.0, "share_on_the_near_atoms": 0.77, "largest_shares": {"N102": 0.38, "N71": 0.22, "N74": 0.09}}, {"eV": 1.4, "spin": "down", "filling": 1.0, "share_on_the_near_atoms": 0.78, "largest_shares": {"N102": 0.39, "N71": 0.21, "N74": 0.08}}, {"eV": 1.4, "spin": "up", "filling": 1.0, "share_on_the_near_atoms": 0.79, "largest_shares": {"N74": 0.39, "N71": 0.27}}, {"eV": 1.49, "spin": "down", "filling": 1.0, "share_on_the_near_atoms": 0.8, "largest_shares": {"N74": 0.39, "N71": 0.28}}, {"eV": 2.83, "spin": "down", "filling": 0.0, "share_on_the_near_atoms": 0.83, "largest_shares": {"N73": 0.68}}], "included_correction_for_periodic_images_eV": 0.53, "near_atoms_angstrom": {"N71": [-1.89, -0.5, -0.76], "N74": [0.51, 1.95, -0.71], "N102": [0.04, 0.05, 2.15], "N73": [1.52, -1.4, -0.77], "Ga83": [-2.18, -2.18, -0.02], "Ga84": [-3.0, 0.78, -0.03], "Ga116": [-1.68, -0.46, 2.58], "Ga86": [0.84, -3.02, 0.04], "Ga118": [1.3, -1.2, 2.59], "Ga79": [-0.82, 3.05, -0.02], "Ga59": [0.45, 1.81, -2.55], "Ga119": [0.49, 1.8, 2.56], "Ga90": [2.19, 2.32, -0.04], "Ga56": [-1.77, -0.46, -2.61], "Ga89": [3.12, -0.67, -0.01], "Ga58": [1.31, -1.23, -2.69], "N42": [0.01, 0.03, -3.32], "N133": [1.36, -1.24, 4.66], "Ga149": [3.15, -0.74, 4.86], "N135": [3.64, 1.07, 4.56], "Ga150": [2.34, 2.41, 5.13], "N123": [4.47, -1.97, 4.38], "N129": [2.68, 4.17, 4.37], "Ga148": [3.95, -3.72, 5.07], "O153": [3.11, 2.91, 6.74], "Ga136": [4.42, 4.64, 4.87], "N121": [-5.65, 3.38, 4.69], "O152": [3.85, -3.17, 6.79], "N122": [5.27, -5.02, 4.51], "Si201": [2.58, -3.22, 7.75], "Si185": [2.12, 3.73, 7.74]}}, "change of HSE06's formation energy in a cell of twice the area, eV": -0.04}, {"charge": "−3", "formation_energy_eV": {"HSE06": 13.38, "HISS": 14.74, "r²SCAN": 11.58}, "in_HSE06": {"net_spin_moment_mu_B": 0, "atoms": [{"atom": "N74", "bonds_angstrom": {"Ga79": 1.839, "Ga90": 1.839, "Ga59": 1.842}, "bond_angles_degrees": [113.4, 114.7, 115.5], "iao_charge": -0.91, "iao_charge_in_the_clean_stack": -0.85}, {"atom": "N73", "bonds_angstrom": {"Ga89": 1.842, "Ga86": 1.847, "Ga58": 1.85}, "bond_angles_degrees": [114.9, 115.1, 115.3], "iao_charge": -0.91, "iao_charge_in_the_clean_stack": -0.85}, {"atom": "N71", "bonds_angstrom": {"Ga84": 1.838, "Ga83": 1.847, "Ga56": 1.85}, "bond_angles_degrees": [113.8, 115.3, 116.1], "iao_charge": -0.91, "iao_charge_in_the_clean_stack": -0.85}, {"atom": "N102", "bonds_angstrom": {"Ga116": 1.827, "Ga118": 1.83, "Ga119": 1.844}, "bond_angles_degrees": [114.2, 116.2, 118.0], "iao_charge": -0.91, "iao_charge_in_the_clean_stack": -0.85}, {"atom": "Ga136", "bonds_angstrom": {"N129": 1.866, "N122": 1.888, "N121": 1.9}, "bond_angles_degrees": [113.9, 117.4, 120.1], "iao_charge": 0.96, "iao_charge_in_the_clean_stack": 0.96}, {"atom": "O153", "bonds_angstrom": {"Si185": 1.623, "Ga150": 1.858}, "bond_angles_degrees": [114.6], "iao_charge": -0.87, "iao_charge_in_the_clean_stack": -0.81}, {"atom": "Ga149", "bonds_angstrom": {"N133": 1.864, "N123": 1.873, "N135": 1.893}, "bond_angles_degrees": [114.1, 118.7, 119.8], "iao_charge": 0.96, "iao_charge_in_the_clean_stack": 0.98}, {"atom": "O152", "bonds_angstrom": {"Si201": 1.592, "Ga148": 1.815}, "bond_angles_degrees": [126.9], "iao_charge": -0.88, "iao_charge_in_the_clean_stack": -0.81}], "distances_across_the_defect_angstrom": {"N74–N71": 3.47, "N74–N73": 3.49, "N73–N71": 3.51, "N74–N102": 3.52, "N73–N102": 3.59, "N71–N102": 3.6}, "broken_bonds_angstrom": {"Ga136–O153": 2.91, "Ga149–O152": 3.25}, "largest_move_of_a_host_atom_angstrom": {"within 5 Å": 0.25, "beyond": 0.91}, "localised_orbitals": [{"eV": 1.11, "spin": "both", "filling": 1.0, "share_on_the_near_atoms": 0.69, "largest_shares": {"N102": 0.2, "N73": 0.14, "N74": 0.13, "N71": 0.12}}, {"eV": 1.74, "spin": "both", "filling": 1.0, "share_on_the_near_atoms": 0.78, "largest_shares": {"N102": 0.45, "N73": 0.1, "N71": 0.09}}, {"eV": 1.86, "spin": "both", "filling": 1.0, "share_on_the_near_atoms": 0.81, "largest_shares": {"N71": 0.29, "N74": 0.25, "N73": 0.15}}, {"eV": 1.98, "spin": "both", "filling": 1.0, "share_on_the_near_atoms": 0.77, "largest_shares": {"N73": 0.28, "N74": 0.24, "N71": 0.15}}], "included_correction_for_periodic_images_eV": 1.12, "near_atoms_angstrom": {"N71": [-1.93, -0.49, -0.77], "N73": [1.48, -1.36, -0.75], "N74": [0.5, 1.99, -0.71], "N102": [0.02, 0.07, 2.2], "Ga83": [-2.15, -2.17, -0.03], "Ga86": [0.89, -2.95, -0.01], "Ga118": [1.3, -1.19, 2.55], "Ga116": [-1.68, -0.46, 2.58], "Ga84": [-3.02, 0.79, -0.03], "Ga59": [0.45, 1.79, -2.54], "Ga89": [3.06, -0.72, -0.05], "Ga58": [1.33, -1.24, -2.59], "Ga90": [2.19, 2.3, -0.05], "Ga79": [-0.83, 3.06, -0.02], "Ga56": [-1.75, -0.46, -2.61], "Ga119": [0.49, 1.82, 2.57], "N42": [0.02, 0.03, -3.31], "N133": [1.35, -1.24, 4.65], "Ga149": [3.14, -0.73, 4.83], "N135": [3.64, 1.07, 4.56], "Ga150": [2.35, 2.41, 5.12], "N123": [4.47, -1.97, 4.38], "N129": [2.68, 4.17, 4.37], "Ga148": [3.95, -3.71, 5.06], "O153": [3.1, 2.89, 6.75], "Ga136": [4.42, 4.65, 4.85], "N121": [-5.65, 3.38, 4.69], "O152": [3.87, -3.21, 6.8], "N122": [5.28, -5.01, 4.5], "Si201": [2.58, -3.24, 7.74], "Si185": [2.11, 3.72, 7.74]}}, "change of HSE06's formation energy in a cell of twice the area, eV": -0.14}], "to_add_to_HSE06's_formation_energies_eV": {"with Ga from GaN that is in equilibrium with the element N": -1.12}, "agreement_of_the_functionals": {"formation_energies_of_one_sign": "8 of 8"}, "run_times": ["r²SCAN relaxation in our DFT code, 57 runs (265 to 266 atoms): 59 to 1,865 s each on 16 vCPUs (AMD EPYC, AMD EPYC 9755, Intel Xeon, Intel Xeon 6975P-C, Intel Xeon Platinum 8259CL).", "search of the defect's forms with the learned potential PET-MAD, 2 runs (265 atoms): 333 to 737 s each on 16 vCPUs (AMD EPYC).", "r²SCAN single point with a search for lower states in our DFT code, 10 runs (265 to 266 atoms): 193 to 2,325 s each on 16 vCPUs (AMD EPYC, Intel Xeon).", "r²SCAN rough single points on the proposed forms in our DFT code, 3 runs (265 atoms): 160 to 342 s each on 16 vCPUs (AMD EPYC, Intel Xeon).", "relaxations with a learned potential, and not DFT, 14 runs (265 atoms): 6 to 17 s each on one shared H100.", "HSE06 relaxation in our DFT code, 5 runs (265 to 266 atoms): 371 to 1,880 s each on 16 vCPUs (AMD EPYC, Intel Xeon).", "HSE06 single point with a search for lower states in our DFT code (266 atoms): 41 s on one H200.", "HSE06 relaxation in our DFT code, 7 runs (265 atoms): 453 to 2,021 s each on 32 vCPUs (AMD EPYC, Intel Xeon).", "HSE06 single point with a search for lower states in our DFT code, 8 runs (265 atoms): 736 to 3,648 s each on 32 vCPUs (AMD EPYC, Intel Xeon).", "HISS single point with a search for lower states in our DFT code, 8 runs (265 atoms): 54 to 140 s each on one H100.", "HISS single point with a search for lower states in our DFT code (266 atoms): 93 s on one H200.", "TASK single point with a search for lower states in our DFT code, 7 runs (265 atoms): 13 to 32 s each on one H100.", "TASK single point with a search for lower states in our DFT code, 2 runs (265 to 266 atoms): 142 to 2,034 s each on 16 vCPUs (AMD EPYC, Intel Xeon).", "HSE06 single point with a search for lower states in our DFT code, 13 runs (265 atoms): 39 to 196 s each on one H100.", "HSE06 relaxation in our DFT code (532 atoms): 36 s on one H200.", "HSE06 relaxation in our DFT code, 8 runs (531 atoms): 49 to 118 s each on one H100."]}